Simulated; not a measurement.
{"material": "amorphous La₀.₇Al₀.₃O₁.₅ on Ge", "family": "amorphous insulators on silicon, germanium and other cubic channels", "design": {"channel": "Ge", "host": "La", "guest": "Al", "share": 0.3, "nitrogen": 0}, "what": "one cell of amorphous La₀.₇Al₀.₃O₁.₅", "formula": "Al12La28O60", "method": "Quenched from the melt with the learned potential PET-MAD, which also gave the vibrations, and relaxed with its cell in r²SCAN (our DFT code). The gap with vibrations is from one snapshot, so its difference from the gap at rest is noisy. A gap is at Γ. It passes over one filled level for every 20 anions, and up to as many empty ones that are spread over fewer than ten atoms. The optical permittivity is from r²SCAN in VASP.", "check_against_measurements": {"summary": "This method failed its check, against internal photoemission from one group on 12 channels and photoemission from seven groups on silicon. Between channels, a change in the insulator's conduction edge over the channel's valence edge was 0.68 eV off (root mean square), where 0.5 was allowed and predicting no change gives 0.70. A change of insulator was 0.69 eV off for electrons, against 0.64, and 0.87 for holes, against 0.92. Without silica, both were about twice as far off as predicting no change. Against internal photoemission, the conduction edges of insulators other than silica lay 0.5 eV too low on silicon, on average, and 0.5 eV too high on germanium. Barriers for holes were 0.7 eV too high on average, and Al₂O₃'s and HfO₂'s on silicon 0.9 to 2.3 eV too high. Nine of the alloy channels weren't compared, SiGe among them. The channel's gap, which the barrier for electrons subtracts, is unchecked, as are the density, the permittivity and the bonds.", "properties": {}}, "caveats": ["By our own rule, a cell is partly crystallised if its cations' strongest Bragg peak is over half a perfect crystal's. Glassy ones have 0.15 to 0.4 of it, and some lie between.", "The hybrid's gaps of these glasses can miss those of real films by about 2 eV either way. Silica's is 9.9 eV against a measured 8.9 (Afanas'ev and Stesmans, 2000)."], "quench_ps": 14.1, "partly_crystallised": false, "density_g_cm3": 5.325, "optical_permittivity_zz": 3.733, "gap_ev": {"r2scan": 3.914, "hse06": 4.902, "dielectric_dependent_pbe0": 5.795, "dielectric_dependent_pbe0_with_vibrations": 5.449}, "cations": {"Al": {"anions_around": 4.0, "median_bond_angstrom": 1.758}, "La": {"anions_around": 6.464, "median_bond_angstrom": 2.479}}, "largest_force_left_ev_angstrom": 0.036, "structure_from_learned_potential": {"lattice_angstrom": [[11.695, 0.0, 0.0], [0.0, 11.695, 0.0], [0.0, 0.0, 11.695]], "sites_fractional": [["O", 0.246, 0.1941, 0.5123], ["La", 0.9805, 0.6652, 0.929], ["O", 0.5575, 0.2528, 0.8392], ["O", 0.6125, 0.4584, 0.4655], ["La", 0.5403, 0.3583, 0.2862], ["La", 0.1757, 0.7358, 0.3679], ["O", 0.3034, 0.8115, 0.6559], ["La", 0.8931, 0.7209, 0.2359], ["O", 0.5643, 0.8326, 0.2949], ["O", 0.7003, 0.2455, 0.383], ["Al", 0.7169, 0.5391, 0.3878], ["O", 0.8277, 0.1459, 0.0777], ["La", 0.5573, 0.7392, 0.5024], ["O", 0.7662, 0.0575, 0.8539], ["O", 0.3587, 0.3879, 0.3969], ["Al", 0.7198, 0.7576, 0.0171], ["Al", 0.7788, 0.7723, 0.7529], ["La", 0.1566, 0.2257, 0.6973], ["O", 0.0398, 0.8569, 0.9435], ["La", 0.903, 0.0655, 0.7002], ["O", 0.8874, 0.4108, 0.126], ["O", 0.2249, 0.0543, 0.1814], ["La", 0.3823, 0.4303, 0.9592], ["Al", 0.4007, 0.9381, 0.9807], ["O", 0.7844, 0.8131, 0.896], ["O", 0.4361, 0.0729, 0.0426], ["O", 0.9456, 0.2637, 0.6728], ["O", 0.0549, 0.1426, 0.8798], ["O", 0.7527, 0.6692, 0.4534], ["La", 0.7842, 0.3169, 0.5477], ["La", 0.8866, 0.9775, 0.9988], ["O", 0.2917, 0.8975, 0.3754], ["Al", 0.6754, 0.915, 0.2369], ["O", 0.7856, 0.9344, 0.338], ["O", 0.6118, 0.0495, 0.2165], ["O", 0.4427, 0.3246, 0.6148], ["O", 0.3167, 0.2619, 0.8319], ["O", 0.0523, 0.3692, 0.3389], ["O", 0.2285, 0.5915, 0.4843], ["La", 0.412, 0.9979, 0.2431], ["La", 0.9399, 0.2849, 0.9702], ["Al", 0.5381, 0.4509, 0.5979], ["Al", 0.4381, 0.2327, 0.7476], ["O", 0.0042, 0.6129, 0.3577], ["O", 0.5926, 0.6859, 0.0193], ["O", 0.8458, 0.6386, 0.7466], ["La", 0.2541, 0.59, 0.6826], ["O", 0.7411, 0.8689, 0.1127], ["La", 0.1375, 0.1861, 0.3145], ["La", 0.1583, 0.8758, 0.7753], ["O", 0.0625, 0.6863, 0.1255], ["O", 0.2561, 0.3499, 0.0814], ["O", 0.7781, 0.3697, 0.8888], ["O", 0.8231, 0.6562, 0.0595], ["O", 0.9665, 0.1042, 0.3567], ["O", 0.1198, 0.0233, 0.6566], ["O", 0.6381, 0.7823, 0.7008], ["La", 0.3256, 0.9827, 0.5554], ["Al", 0.9745, 0.4756, 0.4083], ["O", 0.0795, 0.6841, 0.7317], ["O", 0.5284, 0.9348, 0.541], ["O", 0.4989, 0.8911, 0.8798], ["Al", 0.3737, 0.2663, 0.4856], ["O", 0.0603, 0.2388, 0.1339], ["O", 0.6584, 0.4019, 0.676], ["La", 0.5998, 0.9881, 0.7357], ["O", 0.4771, 0.5795, 0.6405], ["Al", 0.3235, 0.5326, 0.3827], ["La", 0.8517, 0.2614, 0.2442], ["O", 0.2605, 0.5828, 0.2526], ["La", 0.509, 0.6827, 0.8305], ["O", 0.5705, 0.4868, 0.8863], ["O", 0.4836, 0.4745, 0.1274], ["O", 0.1498, 0.4213, 0.7049], ["La", 0.1616, 0.867, 0.1001], ["O", 0.4447, 0.6232, 0.3831], ["O", 0.3352, 0.6024, 0.8738], ["La", 0.4714, 0.6682, 0.1892], ["O", 0.6556, 0.3007, 0.1382], ["La", 0.1052, 0.4637, 0.15], ["O", 0.4327, 0.0952, 0.6928], ["O", 0.3757, 0.8469, 0.1044], ["O", 0.9478, 0.4982, 0.5537], ["O", 0.9972, 0.8429, 0.4093], ["O", 0.2573, 0.9548, 0.9364], ["La", 0.93, 0.7089, 0.5581], ["La", 0.639, 0.0694, 0.436], ["La", 0.6996, 0.4875, 0.0611], ["Al", 0.9366, 0.9599, 0.3309], ["O", 0.8621, 0.8668, 0.6697], ["Al", 0.6462, 0.3756, 0.8212], ["O", 0.7362, 0.1193, 0.6007], ["O", 0.0362, 0.4752, 0.9423], ["O", 0.977, 0.9138, 0.189], ["O", 0.8301, 0.4392, 0.3763], ["La", 0.6304, 0.1461, 0.0255], ["La", 0.964, 0.4607, 0.7412], ["O", 0.4541, 0.17, 0.3988], ["La", 0.2216, 0.1643, 0.0094], ["O", 0.6624, 0.5591, 0.2515]]}, "structure_after_r2scan": {"lattice_angstrom": [[11.816, -0.168, -0.258], [-0.168, 11.409, -0.076], [-0.258, -0.076, 11.976]], "sites_fractional": [["O", 0.249, 0.1935, 0.4977], ["La", 0.9425, 0.6469, 0.9718], ["O", 0.5612, 0.23, 0.8254], ["O", 0.622, 0.4572, 0.4743], ["La", 0.5433, 0.3476, 0.2815], ["La", 0.1827, 0.7447, 0.4002], ["O", 0.2527, 0.8108, 0.5848], ["La", 0.8948, 0.7184, 0.2642], ["O", 0.5645, 0.8359, 0.2833], ["O", 0.7112, 0.2481, 0.3903], ["Al", 0.7179, 0.5334, 0.3879], ["O", 0.8285, 0.148, 0.0821], ["La", 0.5725, 0.7372, 0.4969], ["O", 0.7575, 0.0494, 0.8612], ["O", 0.3656, 0.3806, 0.3808], ["Al", 0.7029, 0.7715, 0.0307], ["Al", 0.7981, 0.7761, 0.7671], ["La", 0.1672, 0.239, 0.671], ["O", 0.0359, 0.8271, 0.9498], ["La", 0.9034, 0.0789, 0.7248], ["O", 0.8857, 0.4294, 0.1204], ["O", 0.2222, 0.057, 0.1626], ["La", 0.3663, 0.4393, 0.9416], ["Al", 0.3936, 0.9251, 0.9697], ["O", 0.7767, 0.7929, 0.9096], ["O", 0.4368, 0.0631, 0.0341], ["O", 0.964, 0.2761, 0.6967], ["O", 0.0184, 0.1072, 0.9132], ["O", 0.7595, 0.6721, 0.4436], ["La", 0.793, 0.3269, 0.5575], ["La", 0.8932, 0.977, 0.0062], ["O", 0.2854, 0.9104, 0.3523], ["Al", 0.6702, 0.9286, 0.2305], ["O", 0.7856, 0.9362, 0.3282], ["O", 0.6062, 0.066, 0.2283], ["O", 0.443, 0.3259, 0.6103], ["O", 0.3192, 0.2584, 0.8216], ["O", 0.0538, 0.3727, 0.3408], ["O", 0.2383, 0.5675, 0.4773], ["La", 0.4119, 0.9983, 0.2277], ["La", 0.9332, 0.2916, 0.9738], ["Al", 0.5474, 0.4507, 0.5996], ["Al", 0.436, 0.2287, 0.741], ["O", 0.0125, 0.6215, 0.3873], ["O", 0.5824, 0.6843, 0.0227], ["O", 0.8557, 0.6362, 0.7562], ["La", 0.2747, 0.6068, 0.6636], ["O", 0.7067, 0.9093, 0.0925], ["La", 0.1376, 0.1831, 0.3019], ["La", 0.1279, 0.8721, 0.7735], ["O", 0.0497, 0.6738, 0.142], ["O", 0.247, 0.3468, 0.0568], ["O", 0.7596, 0.3568, 0.911], ["O", 0.7984, 0.6773, 0.0977], ["O", 0.9672, 0.1136, 0.3522], ["O", 0.106, 0.0448, 0.6835], ["O", 0.6659, 0.7952, 0.696], ["La", 0.3318, 0.9879, 0.5359], ["Al", 0.9823, 0.4758, 0.417], ["O", 0.0861, 0.6762, 0.6963], ["O", 0.5267, 0.9298, 0.5396], ["O", 0.4906, 0.8853, 0.8688], ["Al", 0.3791, 0.2661, 0.4772], ["O", 0.055, 0.249, 0.1389], ["O", 0.6618, 0.3989, 0.6833], ["La", 0.5966, 0.9961, 0.7368], ["O", 0.4934, 0.5873, 0.6339], ["Al", 0.3289, 0.5291, 0.3744], ["La", 0.8528, 0.2714, 0.2446], ["O", 0.2663, 0.5837, 0.2482], ["La", 0.5355, 0.6792, 0.8258], ["O", 0.5601, 0.4731, 0.8806], ["O", 0.4754, 0.4675, 0.1157], ["O", 0.1832, 0.4361, 0.7144], ["La", 0.1602, 0.852, 0.1026], ["O", 0.4478, 0.6267, 0.3834], ["O", 0.3548, 0.6207, 0.8514], ["La", 0.4641, 0.6636, 0.1876], ["O", 0.656, 0.2982, 0.1409], ["La", 0.1127, 0.4622, 0.1552], ["O", 0.4224, 0.0901, 0.6835], ["O", 0.369, 0.8369, 0.094], ["O", 0.949, 0.4846, 0.5584], ["O", 0.9908, 0.8535, 0.4192], ["O", 0.2495, 0.9423, 0.9261], ["La", 0.931, 0.7117, 0.5655], ["La", 0.6443, 0.0701, 0.4386], ["La", 0.6827, 0.4847, 0.0645], ["Al", 0.9354, 0.9655, 0.3311], ["O", 0.9063, 0.8672, 0.7114], ["Al", 0.6417, 0.3634, 0.8224], ["O", 0.741, 0.1234, 0.6073], ["O", 0.0409, 0.4769, 0.9481], ["O", 0.9765, 0.9106, 0.1967], ["O", 0.8373, 0.4475, 0.3731], ["La", 0.6354, 0.1345, 0.0238], ["La", 0.004, 0.486, 0.7468], ["O", 0.4582, 0.162, 0.4047], ["La", 0.2149, 0.1554, 0.9956], ["O", 0.6476, 0.5374, 0.2586]]}, "run_times": ["r²SCAN and HSE06 on the channel's crystal in our DFT code (8 atoms): 44 s on 16 vCPUs (Intel Xeon).", "melt, quench and vibrations of the glass with PET-MAD, 6 runs (100 atoms): 1,392 to 1,941 s each on 4 vCPUs (AMD EPYC).", "r²SCAN relaxation of the glass in our DFT code, 6 runs (100 atoms): 110 to 1,092 s each on 16 vCPUs (AMD EPYC, Intel Xeon).", "levels of the glass in our DFT code, once with HSE06 and twice with dielectric-dependent PBE0, 6 runs (100 atoms): 223 to 820 s each on 16 vCPUs (AMD EPYC, Intel Xeon).", "melt and quench of the insulator on the channel with PET-MAD, 10 runs (229 atoms): 606 to 1,008 s each on 16 vCPUs (AMD EPYC, Intel Xeon).", "r²SCAN relaxation of the stack in our DFT code, 10 runs (229 atoms): 385 to 1,187 s each on 16 vCPUs (Intel Xeon)."]}